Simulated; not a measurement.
{"formula": "LiRh(SO4)2", "space_group": "C2/m", "property": "refractive index and optical absorption", "method": {"name": "r²SCAN by independent particles, moved to HSE06's gap, without excitons, local fields, phonons or spin–orbit coupling", "program": "dft", "known_error": "In our tests on 54 crystals with direct gaps over 1.2 eV, it missed the refractive index measured below the gap by 3% on average, while Abbe numbers were about a quarter too high, and absorption near the edge was often only half the measured."}, "notes": ["If this gap lies between the filled and the empty d levels of Rh, excitations within that shell can absorb light far below it.", "The onsets share the error of HSE06's gap. In our tests on 13 compounds of Ru, Rh or Os without moments, to which it gave under 2.3 eV, HSE06's gap was always wider than the measured one, by 0.35 eV on average.", "Coordinates of k are in the reciprocal axes of the conventional cell.", "The remaining notes are on the crystal's structure and ground state.", "In our tests on compounds of Rh, Ir, Pd, Pt or Au with oxygen or a halogen, the gap in r²SCAN was typically 30 to 50% narrower than HSE06's, which may itself be too wide."], "values": {"refractive_index_at_long_wavelengths": 1.85, "electronic_permittivity": 3.41, "refractive_index_at_589_nm": 1.89, "refractive_index_at_589_nm_by_polarisation": {"at 37° from c": 1.85, "at 39° from a": 1.9, "along b": 1.9}, "birefringence_at_long_wavelengths": 0.044, "birefringence_at_589_nm": 0.055, "abbe_number": 28, "onset_of_direct_absorption_at_1_per_μm_eV": 3.78, "onset_above_band_gap_eV": 0.41, "onset_of_direct_absorption_at_10_per_μm_eV": 4.96, "direct_absorption_at_589_nm_per_μm": 0, "efficiency_of_an_ideal_solar_cell_0.5_μm_thick_by_direct_absorption_percent": 0.5}, "structure": {"cell": {"a": 7.873, "b": 5.174, "c": 6.499, "beta": 92.01}, "sites": [["Li", "2a", 0, 0, 0], ["Rh", "2c", 0, 0, 0.5], ["S", "4i", 0.3473, 0, 0.2672], ["O", "4i", 0.2431, 0, 0.082], ["O", "4i", 0.254, 0, 0.4614], ["O", "8j", 0.0383, 0.2654, 0.7312]], "relaxed_in": "r²SCAN", "starting_structure": "a calculated one, made by putting other elements into a structure from the Materials Project or the Crystallography Open Database and relaxing it with the learned potential PET-OMat"}, "ground_state": {"method": "r²SCAN", "program": "dft", "energy_above_hull_meV_per_atom": 0, "magnetic_order": "none"}, "notes_on_the_results": {"notes": ["Every transition is moved up by 1.61 eV, which makes the least direct gap 3.39 eV, as in HSE06. The band gap in HSE06 is 3.37 eV, and without phonons nothing is absorbed between the two.", "The transition across r²SCAN's least direct gap, at the zone-boundary point k = (0.5, 0.5, −0.5), is forbidden or nearly so: its Kane energy 2|p|²/m is under 0.01 eV. No transition at that point up to 3.0 eV higher has a mean Kane energy of 1 eV.", "Direct absorption that is under 1 per μm, but can still matter in a thick piece, begins at the least direct gap of 3.39 eV.", "Some polarisation reaches 1 per μm at 3.76 eV, and at 4.52 eV all of them do, a spread of 0.76 eV. The first polarisation lies along b and the last at 18° from c, 90° apart.", "Up to 10 eV, the mean ε₂, smoothed by 0.1 eV, has peaks of 0.39 at 3.9 eV, 4.1 at 5.8 eV, 2.5 at 7.6 eV and 2.1 at 8.2 eV."]}, "run_times": {"this_property": ["HSE06 single point with band energies (12 atoms, 75 k-points, bands at 6 k-points): 21 s on 16 vCPUs (Intel Xeon).", "r²SCAN single point with independent-particle optics (12 atoms, 144 k-points, 72-point k-mesh for the optics, 77 bands, k·p interpolation between the k-points): 32 s on 4 vCPUs (Intel Xeon).", "r²SCAN single point with independent-particle optics (12 atoms, 144 k-points, 1 k-point for the optics, 22 empty bands): 20 s on 4 vCPUs (Intel Xeon).", "Together these used 9.1 vCPU-minutes."]}}